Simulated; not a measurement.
{"formula": "Sr2MgTeO6", "space_group": "C2/m", "property": "point defect", "of": {"defect": "O vacancy", "site": ["O", "8j", 0.024, 0.2584, 0.2842]}, "method": {"name": "HSE06 supercell at one k-point, with the atoms held where r²SCAN left them after a search in PBEsol, and corrected for its size", "program": "VASP 6.6.1, with our DFT code for the band gap and the permittivities, and pydefect 0.10.1 for the correction", "known_error": "Seven anion vacancies' levels were 0.5 eV from measured ones on average."}, "notes": ["VASP then ran HSE06 on three of the defect's structures and on the perfect cell, with the atoms held. Those are the states that were stable in r²SCAN or might become so, and the hybrid hasn't tested any other charge. The valence-band top is the perfect cell's highest level, moved by r²SCAN's step from its k-point to the true top, and the gap of 4.6 eV is HSE06's by our DFT code. These values leave out spin–orbit coupling, which hardly changes the ground state's gap.", "The remaining notes are on the crystal's structure and ground state.", "The gap in r²SCAN is typically 20 to 30% too narrow, by our tests."], "caution": "Some of these results are doubtful; see the notes after them.", "structure": {"cell": {"a": 9.694, "b": 5.596, "c": 5.63, "beta": 125.43}, "sites": [["Sr", "4i", 0.2499, 0, 0.7481], ["Mg", "2a", 0, 0, 0], ["Te", "2d", 0, 0.5, 0.5], ["O", "4i", 0.2594, 0, 0.2133], ["O", "8j", 0.024, 0.2584, 0.2842]], "relaxed_in": "r²SCAN", "starting_structure": "a calculated one from the Materials Project"}, "values": {"host_band_gap_eV": 4.58, "stable_charges": [2, 1, 0], "further_charges_may_be_stable": true, "transition_levels": [{"charges": "+2/+1", "above_valence_band_eV": 2.06, "below_conduction_band_eV": 2.52}, {"charges": "+1/0", "above_valence_band_eV": 2.17, "below_conduction_band_eV": 2.41}]}, "ground_state": {"method": "r²SCAN", "program": "our DFT code", "energy_above_hull_meV_per_atom": 0, "magnetic_order": "none"}, "notes_on_the_results": {"notes": ["Charges from +2 to 0 were calculated, in a supercell of 60 atoms whose images lie 9.7 Å apart. There, at one mean-value k-point, away from Γ, VASP relaxed eight defect structures with PBEsol, and then, with r²SCAN, the best at each charge that the defect held. A relaxation stops, often at its first step in the second functional, once it is predicted to gain under 4 meV more in the first or 8 meV in the second, and that gain is counted. One that runs out of steps may have up to 50 meV left. The size correction (after Kumagai and Oba) uses a static permittivity of 12.9 to 15.8 by axis. Of two sites it is on the one that is lowest at a charge of +2, by 0.07 eV in PBEsol. Its other charges were started only there, and on another site its levels may differ.", "As the Fermi level rises through the gap, the defect's charge goes from +2 to +1, then 0. (+2/+1) lies 2.06 eV above the valence-band top and 2.52 eV below the conduction-band bottom. (+1/0) lies 2.17 eV above the valence-band top and 2.41 eV below the conduction-band bottom. No negative state was found to be stable in the gap.", "Counting from the valence-band top, the study from r²SCAN's energies, in the same gap, has (+2/+1) at 2.03 eV; (+1/0) at 2.26 eV.", "At a charge of +2, its nearest Te (at first 1.92 Å away) moves about 0.15 Å outwards, and its nearest Mg (at first 2.07 Å away) moves about 0.2 Å outwards. At a charge of +1, with one unpaired electron and 91% of the atoms' spin on one Te and four O, its nearest Te (at first 1.92 Å away) moves by under 0.05 Å on average, and its nearest Mg (at first 2.07 Å away) moves about 0.15 Å outwards. At a charge of 0, its nearest Te (at first 1.92 Å away) moves about 0.15 Å inwards, and its nearest Mg (at first 2.07 Å away) moves about 0.1 Å outwards.", "No run was made at a negative charge, since the search stops where PBEsol shows no level of the defect's own for more electrons, so such a state isn't ruled out.", "The charge +1 is stable by only 0.05 eV, which is within this method's error, so it may not be stable at all. HSE06 often makes so wide a gap too narrow, by a few tenths of an eV or, in the widest, by over 2 eV, so levels may lie further from one edge or both than is given, and one just inside the true gap may be missed."]}, "run_times": {"this_property": ["Our DFT code, r²SCAN single point (10 atoms, 4×4×4 k-mesh): 4 s on 4 vCPUs (Intel Xeon 6975P-C).", "Our DFT code, HSE06 single point with band energies (10 atoms, 48 k-points, bands at 2 k-points): 35 s on 16 vCPUs (AMD EPYC).", "Our DFT code, r²SCAN single point with band energies (10 atoms, 162 k-points, bands at 4 k-points): 7 s on 4 vCPUs (AMD EPYC).", "Our DFT code, r²SCAN DFPT Γ-point phonons, permittivity and Born charges with their ground state (10 atoms, 4×4×4 k-mesh, further k-points of its own for the field's response): 88 s on 4 vCPUs (Intel Xeon Platinum 8488C).", "pydefect, finite-size charge corrections, 9 runs: 2 to 3 s each on 4 vCPUs, summing to 20 s.", "Its runs, timed or not, include those on the perfect crystal, and the semilocal search for the defect's structures."]}}